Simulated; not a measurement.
{"formula": "FePt", "space_group": "P4/mmm", "property": "sound speeds, the Debye temperature, and rough estimates of the thermal conductivity", "method": {"name": "Christoffel's equation for sound, starting from the crystal as relaxed in optB88-vdW", "program": "VASP 6.6.1", "run_in": "optB88-vdW", "by_quantity": ["Debye temperature, longitudinal speed of sound, transverse speed of sound: optB88-vdW, from the elastic constants"], "in_general": "The elastic constants, from strained cells in the ground state's own method, give the speeds and the Debye temperature. Cahill's model gives the conductivity of a glass, and Slack's formula a rough one for the crystal, with no scattering calculated and the anharmonicity guessed from Poisson's ratio. In our test on 51 measured crystals, with r²SCAN's elastic constants, Slack's was typically off by a factor of 2.6, either way. The ground state's own program gives the stresses. Our own scripts fit the elastic constants to them, and apply the published formulas."}, "structure": {"cell": {"a": 2.73, "c": 3.758}, "sites": [["Fe", "1a", 0, 0, 0], ["Pt", "1d", 0.5, 0.5, 0.5]], "relaxed_in": "optB88-vdW", "starting_structure": "a measured one from the Crystallography Open Database"}, "values": {"longitudinal_sound_speed_of_a_polycrystal_in_km/s": 4.68, "shear_sound_speed_of_a_polycrystal_in_km/s": 2.47, "Debye_mean_of_the_sound_speeds_in_km/s": 2.74, "highest_sound_speed_in_any_direction_in_km/s": 5.01, "lowest_sound_speed_in_any_direction_in_km/s": 1.88, "acoustic_impedance_of_a_polycrystal_in_MRayl": 69.7, "Debye_temperature_from_the_elastic_constants_in_K": 338, "least_lattice_thermal_conductivity_at_300_K_by_Cahill's_model_in_W/(m_K)": 0.84, "lattice_thermal_conductivity_at_300_K_by_Slack's_formula_in_W/(m_K)": null}, "notes_on_the_results": {"notes": ["Sound, from the elastic constants by VASP's optB88-vdW: in a polycrystal 4.68 km/s lengthwise and 2.47 in shear, from a bulk modulus of 205 GPa, a shear modulus of 90.8 GPa and a density of 14.88 g/cm³. Its acoustic impedance is 69.7 MRayl.", "The three waves' speeds in km/s are 5.01, 2.67 and 1.88 along a; 4.52, 2.67 and 2.67 along c. Over all directions they range from 1.88 to 5.01.", "Debye temperature: 338 K, from a mean speed of 2.74 km/s, which is over the single crystal's directions and weights the slowest waves most.", "Cahill's model gives 0.84 W/(m K) at 300 K for the conductivity that its lattice would have as a glass, which is roughly the least that it could have.", "In optB88-vdW it is a metal, whose electrons carry and scatter heat, so Slack's estimate is left out."]}, "run_times": {"this_calculation": ["The learned potential PET-OMat, finite-difference Hessian to precondition DFT's relaxation, 5 runs (2 atoms): 1 s each on 4 vCPUs (AMD EPYC), summing to 5 s.", "VASP, optB88-vdW relaxation in a fixed cell for the elastic constants, 5 runs (2 atoms, 19,800 k-points, spin-polarised, 1 step): 7.5 to 76 min each on 16 vCPUs (AMD EPYC), summing to 3.2 h.", "Together these used 50 vCPU-hours."]}}